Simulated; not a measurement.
{"formula": "Zn2SiO4", "space_group": "Pnma", "property": "lattice thermal conductivity", "of": {"temperature_K": 300}, "method": {"name": "the phonons' Boltzmann equation with three-phonon, four-phonon and isotope scattering, and wave-like tunnelling between branches, on forces from r²SCAN", "program": "The DFT code, phono3py 4.13 and FourPhonon 1.3, with our own scripts for the force constants", "known_error": "In our test of r²SCAN near 300 K on 44 crystals that are bonded in three dimensions, it lay typically 13% above single crystals' measured values and 50% above polycrystals', and one in ten was off by a factor of 2."}, "notes": ["The crystal is taken as perfectly ordered, and any mixing of its elements on one kind of site, as in a solid solution, would usually lower the conductivity, and greatly if their masses differ widely.", "The conductivity is a mean over directions, for the perfect lattice as it is at 0 K, whether or not that survives to this temperature.", "The force constants were fitted to the forces in 50 randomly displaced supercells, with Born charges found by perturbation theory with r²SCAN.", "The strongest bonds set the cubic forces' share, which says little of a loosely held atom.", "The carriers' medians are weighted by the heat that each mode carries, and that of the free path needn't be the product of the other two. These medians follow whichever modes still carry the heat, so more scattering can raise them.", "Branches are counted from the lowest at each wavevector.", "The phonons' mesh has 189 wavevectors, and a listed mode's share of the heat is that of all its equivalent wavevectors together. The modes nearest Γ also stand for the longer waves that the mesh misses, so their shares, and those of the lowest frequencies, depend on the mesh.", "Tunnelling between branches is in the conductivity, and is left out of the shares of the heat and of the medians. Tunnelling isn't calculated again for any figure in grains, with one isotope or without four-phonon scattering.", "The grains' walls are taken to scatter every phonon.", "Wavevectors q are in the reciprocal axes of the conventional cell.", "The remaining notes are on the crystal's structure and ground state.", "The measured crystal that matches it was made under high pressure, and may be only metastable at normal pressure.", "A real form can lie above another if it is made at high pressure or temperature. DFT can also misrank two forms, as r²SCAN puts rutile above anatase, and hcp Co above bcc.", "The gap in r²SCAN is typically 20 to 30% too narrow, by our tests."], "caution": "The crystal's structure or ground state is in some doubt; see the notes after the results.", "structure": {"cell": {"a": 10.279, "b": 6.657, "c": 5.064}, "sites": [["Zn", "8d", 0.156, 0.0004, 0.1755], ["Si", "4c", 0.4079, 0.25, 0.1767], ["O", "4c", 0.0606, 0.25, 0.2383], ["O", "4c", 0.3878, 0.25, 0.8567], ["O", "8d", 0.1629, 0.5497, 0.795]], "relaxed_in": "r²SCAN", "starting_structure": "a measured one from the Crystallography Open Database"}, "values": {"conductivity_W_per_m_K": 11, "conductivity_by_axis_W_per_m_K": {"a": 8.8, "b": 13, "c": 13}, "isotopically_pure_conductivity_W_per_m_K": 12, "conductivity_in_100_nm_grains_W_per_m_K": 5.5, "lattice_thermal_diffusivity_mm2_per_s": 4.9, "isochoric_heat_capacity_MJ_per_m3_K": 2.35, "heat_carriers": {"median_free_path_nm": 120, "median_speed_km_per_s": 2.8, "median_lifetime_ps": 39, "percent_of_heat_capacity_that_carries_half_the_heat": 0.79}, "frequency_below_which_heat_is_carried_cm-1": {"50%": 50, "90%": 108}, "percent_of_heat_by_frequency_cm-1": {"0 to 40": 30, "40 to 60": 31, "60 to 80": 17, "80 to 100": 11, "100 to 120": 4, "120 to 140": 3, "140 to 160": 2, "over 160": 4}, "percent_of_heat_by_branch": {"1": 31, "2": 33, "3": 12, "4": 4, "5": 4, "6": 2, "7 to 84": 13}, "modes_that_carry_the_most_heat": [{"branch": 2, "at": "q = (0, 1/7, 1/9)", "equivalent_wavevectors": 4, "frequency_cm-1": 31, "speed_km_per_s": 3.0, "lifetime_ps": 150, "percent_of_heat": 4.2}, {"branch": 1, "at": "q = (0, 1/7, 0)", "equivalent_wavevectors": 2, "frequency_cm-1": 23, "speed_km_per_s": 3.1, "lifetime_ps": 240, "percent_of_heat": 3.9}, {"branch": 2, "at": "q = (0, 1/7, 0)", "equivalent_wavevectors": 2, "frequency_cm-1": 23, "speed_km_per_s": 3.2, "lifetime_ps": 210, "percent_of_heat": 3.7}, {"branch": 1, "at": "q = (1/3, 1/7, 1/9)", "equivalent_wavevectors": 8, "frequency_cm-1": 42, "speed_km_per_s": 2.9, "lifetime_ps": 62, "percent_of_heat": 3.6}, {"branch": 2, "at": "q = (0, 0, 1/9)", "equivalent_wavevectors": 2, "frequency_cm-1": 23, "speed_km_per_s": 3.0, "lifetime_ps": 220, "percent_of_heat": 3.4}, {"branch": 3, "at": "q = (0, 0, 1/9)", "equivalent_wavevectors": 2, "frequency_cm-1": 41, "speed_km_per_s": 5.8, "lifetime_ps": 57, "percent_of_heat": 3.2}, {"branch": 2, "at": "q = (1/3, 0, 0)", "equivalent_wavevectors": 2, "frequency_cm-1": 34, "speed_km_per_s": 3.1, "lifetime_ps": 93, "percent_of_heat": 2.6}, {"branch": 1, "at": "q = (0, 1/7, 1/9)", "equivalent_wavevectors": 4, "frequency_cm-1": 29, "speed_km_per_s": 2.8, "lifetime_ps": 100, "percent_of_heat": 2.5}], "heat_capacity_weighted_anharmonic_linewidth_percent_of_frequency": 1.2, "cubic_forces_at_classical_thermal_displacements_percent_of_harmonic": 15, "four_phonon_percent_of_heat_carrying_phonons_scattering": 9, "tunnelling_percent_of_conductivity": 2}, "ground_state": {"method": "r²SCAN", "program": "dft", "energy_above_hull_meV_per_atom": 14, "magnetic_order": "none"}, "notes_on_the_results": {"notes": ["The conductivity would be 10% higher without four-phonon scattering, and 1% lower in the relaxation-time approximation.", "Our own correction for the longest sound waves, which phono3py's mesh samples poorly, gives 16% of the conductivity.", "A separate calculation of its harmonic spectrum, by frozen waves, found no imaginary mode at its own wavevectors.", "The remaining notes are on the crystal's structure and ground state.", "The crystal lies 14 meV per atom above another structure of this formula, a measured one (COD 9007627) in space group R-3."]}, "run_times": {"this_property": ["Drawing of randomly displaced supercells: 2 s on 4 vCPUs (AMD EPYC).", "r²SCAN single point, 54 runs: from 7 s (84 atoms, 3 k-points) to 22 s (140 atoms, 6 k-points) on 16 vCPUs (AMD EPYC), summing to 12 min.", "r²SCAN DFPT permittivity and Born charges with their ground state (28 atoms, 36 k-points, further k-points of its own for the field's response): 27 s on 16 vCPUs (AMD EPYC).", "phono3py and FourPhonon, phonon Boltzmann transport with three-phonon scattering and randomly sampled four-phonon processes, after a fit of force constants to given forces (28 atoms, 189 three-phonon q-points): 7.6 min on 16 vCPUs (AMD EPYC).", "Together these used 5.3 vCPU-hours."]}}